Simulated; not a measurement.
{"formula": "SrCa2ZnO4", "space_group": "Cmcm", "property": "phonon spectrum", "method": {"name": "harmonic phonons by finite displacements in r²SCAN", "program": "Our DFT code for the forces and phonopy 4.13 for the interpolation, with our own scripts for the force constants and sums", "known_error": "In our tests of r²SCAN, 11 of 136 crystals with a measured structure had an imaginary mode, and in 7 crystals whose lowest mode was at 20i to 73i cm⁻¹, VASP's lay within 9 cm⁻¹ of it."}, "notes": ["The force constants are from frozen waves at 6 distinct wavevectors, on a superlattice that is at least 6 Å across.", "The LO–TO splitting is from Born charges and ε∞ found by perturbation theory in our DFT code with r²SCAN.", "The optical frequencies at Γ are without the shift of the longitudinal modes.", "The zone's boundary is listed only where a wave doubles the cell.", "The dispersion's lines are in the reciprocal axes of the conventional cell, and run from Γ up to the wave that doubles the primitive cell. A point with * is interpolated, which is least sure for the lowest branches, and can make a real mode imaginary. At ζ = 0 the longitudinal modes have their shift for that direction. On a superlattice under 10 Å across, a low mode with * can be off by half or more, as one was in our test of HfVGe.", "A negative frequency is an imaginary one.", "Wavevectors q are in the reciprocal axes of the conventional cell. After ≡ comes the shortest equivalent one.", "The remaining notes are on the crystal's structure and ground state.", "The gap in r²SCAN is typically 20 to 30% too narrow, by our tests."], "caution": "Some of these results are doubtful; see the notes after them.", "structure": {"cell": {"a": 3.381, "b": 11.418, "c": 11.669}, "sites": [["Sr", "4c", 0, 0.1123, 0.25], ["Ca", "8f", 0, 0.3701, 0.0433], ["Zn", "4c", 0, 0.8446, 0.25], ["O", "4a", 0, 0, 0], ["O", "4c", 0, 0.4393, 0.25], ["O", "8f", 0, 0.2638, 0.6225]], "relaxed_in": "r²SCAN", "starting_structure": "a calculated one from the Alexandria database"}, "values": {"has_imaginary_modes": true, "most_imaginary_frequency_cm-1": -70, "most_imaginary_at": "Γ", "highest_frequency_cm-1": 651, "optical_frequencies_at_gamma_cm-1": [-70, 79, 82, 98, 113, 114, 115, 123, 127, 155, 164, 167, 178, 196, 199, 207, 214, 226, 229, 234, 235, 239, 247, 257, 264, 273, 276, 305, 332, 339, 357, 359, 372, 379, 379, 415, 416, 420, 426, 435, 446, 533, 579, 599, 634], "highest_longitudinal_frequency_at_gamma_cm-1": 651, "frequencies_at_zone_boundary_cm-1": {"q = (1/2, 1/2, 0)": [-64, 72, 104, 120, 130, 150, 154, 155, 165, 172, 180, 181, 183, 196, 205, 209, 215, 228, 234, 241, 249, 257, 258, 263, 266, 270, 283, 304, 305, 307, 321, 322, 330, 335, 353, 361, 374, 375, 397, 397, 454, 461, 500, 500, 526, 539, 590, 593], "q = (1, 0, 0) ≡ (0, 1, 0)": [-51, 55, 89, 92, 101, 103, 113, 115, 127, 148, 153, 156, 162, 166, 169, 174, 177, 185, 203, 207, 228, 229, 231, 237, 238, 239, 241, 252, 268, 280, 282, 311, 326, 340, 353, 357, 380, 381, 414, 415, 448, 463, 486, 536, 546, 574, 599, 637], "q = (1/2, 1/2, 1/2)": [-26, -26, 115, 115, 146, 146, 151, 151, 166, 166, 186, 186, 190, 190, 201, 201, 226, 226, 243, 243, 250, 250, 254, 254, 268, 268, 294, 294, 307, 307, 323, 323, 334, 334, 355, 355, 375, 375, 397, 397, 458, 458, 499, 499, 533, 533, 591, 591], "q = (1, 0, 1/2) ≡ (0, 1, 1/2)": [23, 23, 91, 91, 107, 107, 118, 118, 133, 133, 153, 153, 162, 162, 174, 174, 181, 181, 201, 201, 228, 228, 238, 238, 239, 239, 241, 241, 273, 273, 299, 299, 334, 334, 357, 357, 380, 380, 414, 414, 454, 454, 502, 502, 570, 570, 617, 617], "q = (0, 0, 1/2)": [31, 31, 52, 52, 82, 82, 85, 85, 114, 114, 138, 138, 149, 149, 185, 185, 203, 203, 205, 205, 227, 227, 234, 234, 237, 237, 255, 255, 307, 307, 323, 323, 361, 361, 379, 379, 383, 383, 416, 416, 425, 425, 444, 444, 586, 586, 626, 626]}, "dispersion_cm-1": {"(ζ, 0, 0)": {"ζ = 0": [-70, 0, 0, 0, 79, 82, 98, 113, 115, 118, 123, 127, 155, 164, 167, 178, 196, 199, 207, 214, 226, 229, 234, 239, 247, 257, 264, 273, 276, 302, 305, 332, 339, 357, 359, 372, 379, 406, 415, 420, 426, 435, 446, 533, 569, 579, 599, 634], "ζ = 1/2*": [-64, 72, 105, 118, 133, 147, 152, 162, 162, 168, 181, 182, 187, 195, 206, 210, 218, 221, 241, 242, 247, 251, 251, 264, 265, 281, 291, 300, 303, 310, 312, 314, 342, 343, 350, 355, 375, 376, 396, 399, 454, 457, 493, 510, 525, 539, 589, 594], "ζ = 1": [-51, 55, 89, 92, 101, 103, 113, 115, 127, 148, 153, 156, 162, 166, 169, 174, 177, 185, 203, 207, 228, 229, 231, 237, 238, 239, 241, 252, 268, 280, 282, 311, 326, 340, 353, 357, 380, 381, 414, 415, 448, 463, 486, 536, 546, 574, 599, 637]}, "(0, ζ, 0)": {"ζ = 0": [-70, 0, 0, 0, 79, 82, 98, 114, 115, 118, 123, 127, 155, 164, 167, 178, 196, 199, 207, 226, 229, 234, 235, 235, 239, 247, 257, 264, 276, 297, 305, 332, 339, 359, 372, 379, 379, 412, 415, 416, 420, 435, 438, 533, 546, 579, 599, 651], "ζ = 1/2*": [-55, 38, 54, 88, 94, 96, 99, 111, 122, 127, 130, 131, 158, 164, 167, 185, 187, 188, 199, 214, 226, 230, 235, 236, 241, 247, 264, 267, 278, 285, 297, 305, 338, 340, 360, 376, 379, 380, 415, 415, 438, 453, 471, 539, 541, 577, 599, 644], "ζ = 1": [-51, 55, 89, 92, 101, 103, 113, 115, 127, 148, 153, 156, 162, 166, 169, 174, 177, 185, 203, 207, 228, 229, 231, 237, 238, 239, 241, 252, 268, 280, 282, 311, 326, 340, 353, 357, 380, 381, 414, 415, 448, 463, 486, 536, 546, 574, 599, 637]}, "(0, 0, ζ)": {"ζ = 0": [0, 0, 0, 25, 79, 82, 98, 113, 114, 115, 127, 138, 155, 164, 167, 186, 196, 199, 207, 214, 226, 229, 235, 236, 239, 247, 257, 264, 273, 305, 332, 334, 357, 359, 372, 379, 379, 397, 415, 416, 420, 426, 442, 446, 579, 599, 613, 634], "ζ = 1/4*": [19, 27, 30, 45, 73, 79, 92, 108, 114, 114, 135, 137, 144, 159, 177, 186, 199, 200, 206, 211, 226, 228, 234, 236, 238, 243, 254, 257, 291, 307, 328, 330, 360, 360, 375, 379, 379, 392, 415, 416, 422, 426, 443, 445, 581, 594, 618, 632], "ζ = 1/2": [31, 31, 52, 52, 82, 82, 85, 85, 114, 114, 138, 138, 149, 149, 185, 185, 203, 203, 205, 205, 227, 227, 234, 234, 237, 237, 255, 255, 307, 307, 323, 323, 361, 361, 379, 379, 383, 383, 416, 416, 425, 425, 444, 444, 586, 586, 626, 626]}}, "density_of_states": {"bin_width_cm-1": 40, "percent_of_modes": [1, 2, 7, 10, 11, 11, 13, 10, 7, 5, 5, 5, 3, 3, 4, 2, 0], "percent_imaginary": 1.9}, "mean_frequency_cm-1": null, "zero_point_energy_meV_per_atom": null, "vibrational_entropy_J_per_K_mol_atoms": null, "isochoric_heat_capacity_J_per_K_mol_atoms": null}, "ground_state": {"method": "r²SCAN", "program": "our DFT code", "energy_above_hull_meV_per_atom": 38, "magnetic_order": "none"}, "notes_on_the_results": {"notes": ["There are imaginary modes at 4 of the 6 wavevectors that were calculated. The lowest calculated mode is 70i cm⁻¹ at Γ. It has 49% of its kinetic energy on O, 37% on Sr and 10% on Ca. O moves furthest. So the crystal would distort at 0 K, unless zero-point motion prevents it. Heat can make such a structure stable, which harmonic phonons can't show.", "The sums over the modes don't count as values, since they need every mode to be real. With every imaginary mode, which is 1.9% of all, taken as a real one of the same size, the sums over the zone give a mean frequency of 280 cm⁻¹, a zero-point energy of 52.1 meV per atom, and at 298 K an entropy of 23.5 and a heat capacity of 21.0 J/(K·mol of atoms)."]}, "run_times": {"this_property": ["Our DFT code, r²SCAN single point, 19 runs (16 atoms, 56 k-points): 15 to 24 s each on 4 vCPUs (AMD EPYC), summing to 5.3 min.", "Our DFT code, r²SCAN single point, 52 runs (32 atoms, 28 k-points): 10 to 23 s each on 16 vCPUs (AMD EPYC), summing to 12 min.", "Our DFT code, r²SCAN DFPT permittivity and Born charges with their ground state (16 atoms, 48 k-points, further k-points of its own for the field's response): 12 s on 16 vCPUs (AMD EPYC).", "phonopy, phonon spectrum and thermal properties from given force constants (16 atoms): 5 s on 4 vCPUs (AMD EPYC).", "phonopy, phonon density of states from given force constants (16 atoms): 3 s on 4 vCPUs (AMD EPYC).", "phonopy, phonon dispersion from given force constants (16 atoms): 2 s on 4 vCPUs (AMD EPYC).", "Together these used 3.7 vCPU-hours."]}}